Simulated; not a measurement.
{"formula": "LaPdCuAu", "space_group": "R3m", "property": "Mössbauer parameters", "of": {"nucleus": "197Au"}, "method": {"name": "r²SCAN", "program": "dft", "known_error": "Those of linear gold(I) were 11 to 38% too small, and those of square-planar gold(III) up to 1.9 mm/s off, most of all where the measured one is near zero."}, "notes": ["Spin–orbit coupling is left out, which can move the gradients at and beside Au. In our tests it moved some heavy elements' by next to nothing, and Bi's in Bi₂Se₃ by over half.", "The line was fitted to shifts from −1.47 to +2.45 mm/s, so one outside that range may be further off."], "structure": {"cell": {"a": 4.394, "c": 14.956}, "sites": [["La", "3a", 0, 0, 0], ["Pd", "3a", 0, 0, 0.2122], ["Cu", "3a", 0, 0, 0.5108], ["Au", "3a", 0, 0, 0.7903]], "relaxed_in": "r²SCAN", "starting_structure": "a calculated one from the Alexandria database"}, "values": {"sites": {"Au": {"isomer_shift_mm_per_s": null, "quadrupole_splitting_mm_per_s": 2.14, "Vzz_1e21_V_per_m2": 20.1, "asymmetry": 0, "Vzz_axis": "along c"}}}, "ground_state": {"method": "r²SCAN", "program": "dft", "energy_above_hull_meV_per_atom": 71, "magnetic_order": "none"}, "notes_on_the_results": {"notes": ["The parameters are for atoms at rest. Velocities are for the γ ray of 77.3 keV. The splitting has the sign of eQVzz, for the ground level's tabulated quadrupole moment Q of +547 mb (Stone, IAEA, INDC(NDS)-0833, 2021).", "At Au the isomer shift comes out as +5.88 mm/s.", "By Löwdin's projections in the DFT code, Au's d orbitals hold 9.64 electrons, and dxy + dx²−y² − (dxz + dyz)/2 − dz² is 0.00, with z along the axis of Vzz. These counts move charge from anions to cations, so they compare only between sites with like neighbours, and to about 0.03 electron. A positive imbalance makes Vzz more positive, but uneven p orbitals, which aren't counted, often outweigh it.", "The isomer shift is against a source in Pt, from the density at the nucleus by a straight line that is fitted to the measured shifts of 12 sites. It misses those by nearly a fifth of their range, so the shift isn't given as a value."]}, "run_times": {"this_property": ["r²SCAN single point with electric field gradients (4 atoms, 16,000 k-points): 2.1 min on 16 vCPUs (Intel Xeon).", "r²SCAN single point with electric field gradients on a coarser k-mesh as a check (4 atoms, 5,400 k-points): 63 s on 4 vCPUs (Intel Xeon).", "r²SCAN single point (4 atoms, 2,700 k-points): 75 s on 4 vCPUs (Intel Xeon).", "Together these used 43 vCPU-minutes."]}}